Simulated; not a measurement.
{"subject": "GaAs with Sb on 1.56% of the As sites (3.4×10²⁰ cm⁻³)", "series": ["Dopants on 1.56% of the As sites of GaAs (3.4×10²⁰ cm⁻³)", "Sb on As in GaAs"], "host": {"name": "GaAs", "space_group": "F-43m", "conventional_vectors_ang": {"a": [5.668, 0.0, 0.0], "b": [0.0, 5.668, 0.0], "c": [0.0, 0.0, 5.668]}, "about": "Its lattice was relaxed beforehand in our DFT code, with r²SCAN.", "conduction_edge_at": "Γ", "valence_edge_at": "Γ"}, "cell": {"about": "One neutral dopant in a periodic cell with the undoped lattice, so the dopants form an ordered array, all of them substitutional, with no pairs, clusters or compensating defects. It doesn't show whether so much can be dissolved, or how much of it would be active in a real sample. In particular, one neutral dopant can't form a negative DX centre by taking another's electron.", "formula": "Ga64As63Sb", "nearest_dopants_apart_ang": 16.0, "vectors_ang": [[0.0, 11.336, 11.336], [11.336, 0.0, 11.336], [11.336, 11.336, 0.0]]}, "structure": {"method": "r²SCAN in VASP 6.6.1 (our patched build), on a k-mesh of 3×3×3, through Γ, with our own optimiser. PBEsol first relaxed 6 starts with no symmetry in a cell of 64 atoms: the dopant on its site, with its neighbours moved out or in, with a bond broken in either of two ways, and shaken. r²SCAN then relaxed the lowest few there, each with the symmetry that it nearly had, and the best once more with no symmetry and a bond stretched. The lowest, and up to three others that might be lower at this concentration, were then relaxed in this cell. A form with less symmetry is taken only if it's lower by about 0.03 eV. In r²SCAN, a dopant whose valence differs from the replaced atom's began with a moment, and unless one is given lost it, or was lower without it. A hybrid's own relaxation, which wasn't run, might trap a carrier that this leaves free.", "site": "As site, beside 4 Ga", "point_group": "-43m", "keeps_the_site's_symmetry": true, "dopant's_move_ang": 0.0, "bonds_ang": ["Ga 2.584", "Ga 2.584", "Ga 2.584", "Ga 2.584"], "the_replaced_atom's_bonds_ang": ["Ga 2.454", "Ga 2.454", "Ga 2.454", "Ga 2.454"], "atoms_near_the_dopant_ang": ["Sb 0.000 0.000 0.000", "Ga 1.492 1.492 -1.492", "Ga -1.492 -1.492 -1.492", "Ga 1.492 -1.492 1.492", "Ga -1.492 1.492 1.492", "As 2.858 2.858 0.000", "As -2.858 -2.858 0.000", "As 2.858 0.000 2.858", "As 0.000 -2.858 2.858", "As -2.858 0.000 -2.858", "As 0.000 2.858 -2.858", "As 0.000 2.858 2.858", "As -2.858 0.000 2.858", "As -2.858 2.858 0.000", "As 0.000 -2.858 -2.858", "As 2.858 0.000 -2.858", "As 2.858 -2.858 0.000"]}, "lattice_strain": {"method": "r²SCAN in VASP 6.6.1 (our patched build): the doped cell's stress, less the undoped cell's and corrected for the plane waves' cutoff and the forces left on its atoms, over the host's stiffness. This is the strain that would free the cell, to first order, averaged over the dopant's orientations. It includes the free carriers' own effect. The bands below are at the undoped lattice, and the gap's further change is the undoped host's under this strain, in r²SCAN.", "known_error": "Against measured lattices, for 17 dopants in Si, Ge, diamond, GaAs, GaSb and two oxides, the median error in the strain over the dopants' density was 0.25 Å³, or 9%, with every sign right, which passed our check. In those oxides, Nb's in SrTiO₃ was 1% too large, and Sn's in In₂O₃ 37% too small. It has no layered host.", "mean_linear_strain_percent": 0.132, "linear_strain_over_the_dopants'_density_ang3": 3.83, "gap's_further_change_eV": -0.032}, "bands": {"method": "Each method is a self-consistent run in VASP 6.6.1 (our patched build) on the structure above, with a Gaussian smearing of 0.08 eV and no spin–orbit coupling. Our own script unfolds its orbitals by projecting them on the host's Bloch states. A doped cell's band edge is where most of the weight of the host's edge state has gone, so the dopant's own states may lie in the gap beyond it. Where the dopant splits degenerate states, an edge or valley is the mean of those that fold onto one k-point of the cell. Changes are from the same cell with no dopant, and an edge's own shift is against the mean potential at the cores of the host's atoms beyond the dopant's neighbours. A share on an atom is that of the weight within all the atoms' spheres. Carriers count as free where over half of their orbital (or 35%, if that gives a whole number of them) lies on the host's few states nearest the edge, or nearly all on its nearest dozen, and the edge itself holds some. Two filled orbitals that share one such state evenly count as one. The plane waves reach 430 eV, with the PAW files As_GW, Ga_d_GW and Sb_GW. The array folds host states near the conduction edge onto each other, and the dopant's self-consistent potential mixes them. The scattering potential is the root-mean-square matrix element between those that first become nearly level, about 0.43 eV from the edge and 0.96 Å⁻¹ apart, times the cell's volume. Where a second band is nearly level at the same wavevector, the mean includes the element with it too, which may be zero by symmetry. In the Born approximation the rate of scattering between them goes as its square. It isn't a mobility, and says nothing of scattering between other states. It's left out where the dopant mixes them strongly with further levels.", "known_error": "For 11 isovalent dopants in tetrahedral hosts and In₂O₃, HSE06's change of gap, with the lattice free, always had the measured sign, and a median error of 0.02 eV, or 18% (15 to 34% in the meta-GGAs). It missed our check on the differences between one host's dopants. In our tests on F in ZnO and Al in Si, a cutoff of 620 eV with finer grids moved the meta-GGAs' change of gap, Fermi level and mass by at most 1%. For Al in 54 atoms of Si, a finer k-mesh moved HSE06's by 3%, 1% and under 1%. The array's shape matters. For 147 dopants in two shapes of cell, scaled to one concentration, r²SCAN's change of gap differed by a median of 0.012 eV (28% of it), and for one in ten by over 0.04 eV, or more than its own size. ", "r²SCAN, a meta-GGA": {"k_mesh": "3×3×3, through Γ", "spin": "It was run without spin.", "outcome": "It gives no free carriers.", "gap_change_eV": -0.004, "conduction_edge": {"shift_eV": 0.019, "weight_kept_percent": 98, "on_the_dopant_percent": 0.4}, "valence_edge": {"shift_eV": 0.023, "weight_kept_percent": 99, "on_the_dopant_percent": 3.4}, "gap_between_the_cell's_filled_and_empty_bands_at_the_k_points_run_eV": 0.921, "next_valleys": [{"band": "conduction", "at": "L", "from_the_edge_when_undoped_eV": 0.41, "change_eV": -0.011}], "conduction_band_at_the_level_that_one_electron_for_each_dopant_would_reach": {"slope_over_the_undoped_band's": 1.0, "at_each_pair_of_k_points": [1.0, 1.0, 1.0, 1.0], "with_only_the_seven_nearest_put_down_to_the_array": 1.0, "with_the_array's_own_slowing": 1.0, "weight_kept_percent": 99, "on_the_dopant_percent": 0.4, "on_the_replaced_atom_when_undoped_percent": 0.6}, "scattering_potential_for_electrons_eV_ang3": 46.0}, "TASK, a meta-GGA made for band gaps": {"k_mesh": "3×3×3, through Γ", "spin": "It was run without spin.", "outcome": "It gives no free carriers.", "gap_change_eV": -0.013, "conduction_edge": {"shift_eV": 0.014, "weight_kept_percent": 97, "on_the_dopant_percent": 0.3}, "valence_edge": {"shift_eV": 0.027, "weight_kept_percent": 98, "on_the_dopant_percent": 3.5}, "gap_between_the_cell's_filled_and_empty_bands_at_the_k_points_run_eV": 1.529, "next_valleys": [{"band": "conduction", "at": "L", "from_the_edge_when_undoped_eV": 0.338, "change_eV": -0.008}], "conduction_band_at_the_level_that_one_electron_for_each_dopant_would_reach": {"slope_over_the_undoped_band's": 1.0, "at_each_pair_of_k_points": [1.0, 1.0, 1.0, 1.0], "with_only_the_seven_nearest_put_down_to_the_array": 1.0, "with_the_array's_own_slowing": 1.0, "weight_kept_percent": 99, "on_the_dopant_percent": 0.4, "on_the_replaced_atom_when_undoped_percent": 0.6}, "scattering_potential_for_electrons_eV_ang3": 51.0}, "LAK, a meta-GGA made for gaps and bonding": {"k_mesh": "3×3×3, through Γ", "spin": "It was run without spin.", "outcome": "It gives no free carriers.", "gap_change_eV": -0.012, "conduction_edge": {"shift_eV": 0.015, "weight_kept_percent": 97, "on_the_dopant_percent": 0.3}, "valence_edge": {"shift_eV": 0.026, "weight_kept_percent": 98, "on_the_dopant_percent": 3.7}, "gap_between_the_cell's_filled_and_empty_bands_at_the_k_points_run_eV": 1.404, "next_valleys": [{"band": "conduction", "at": "L", "from_the_edge_when_undoped_eV": 0.271, "change_eV": -0.007}], "conduction_band_at_the_level_that_one_electron_for_each_dopant_would_reach": {"slope_over_the_undoped_band's": 1.0, "at_each_pair_of_k_points": [1.0, 1.0, 1.0, 1.0], "with_only_the_seven_nearest_put_down_to_the_array": 1.0, "with_the_array's_own_slowing": 1.0, "weight_kept_percent": 99, "on_the_dopant_percent": 0.4, "on_the_replaced_atom_when_undoped_percent": 0.6}, "scattering_potential_for_electrons_eV_ang3": 44.0}, "no_result": {"HSE06": "It wasn't run in this cell."}, "agreement": "The methods agree on the number of free carriers. At the undoped lattice the gap changes by no more than 0.01 eV in r²SCAN, and narrows in TASK and LAK."}, "run_times": ["PBEsol relaxation of a doped cell in VASP, 6 runs (64 atoms): 243 to 380 s each on 8 vCPUs (Intel Xeon).", "r²SCAN relaxation of a doped cell in VASP, 3 runs (64 to 128 atoms): 397 to 12,136 s each on 32 vCPUs (AMD EPYC, Intel Xeon).", "r²SCAN bands of the doped cell in VASP (128 atoms): 2,930 s on 32 vCPUs (Intel Xeon).", "r²SCAN bands of the undoped cell in VASP (128 atoms): 3,334 s on 32 vCPUs (Intel Xeon).", "TASK bands of the doped cell in VASP (128 atoms): 4,624 s on 32 vCPUs (AMD EPYC).", "TASK bands of the undoped cell in VASP (128 atoms): 2,604 s on 32 vCPUs (AMD EPYC).", "LAK bands of the doped cell in VASP (128 atoms): 4,332 s on 32 vCPUs (AMD EPYC).", "LAK bands of the undoped cell in VASP (128 atoms): 3,151 s on 32 vCPUs (AMD EPYC).", "r²SCAN stress of the doped cell in VASP (128 atoms): 3,451 s on 32 vCPUs (Intel Xeon).", "r²SCAN stress of the undoped cell in VASP (128 atoms): 3,345 s on 32 vCPUs (AMD EPYC)."]}